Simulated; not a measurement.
{"formula": "RbZnCl3", "space_group": "Cmc2_1", "property": "orbital make-up of the electronic states", "method": {"name": "r²SCAN+rVV10, with Löwdin's projections of the states", "program": "our DFT code", "known_error": "In our tests on 61 crystals, our DFT code and VASP agreed within 0.05 eV on a centre and 1 point on a share nine times in ten, but another choice of orbitals often changes a share by 10 to 60% of itself, and typically moves a centre by 0.1 eV, or by 0.3 for an early metal's d and 0.7 for a metal's p."}, "notes": ["Our DFT code projects the states on free atoms' orbitals, made orthogonal by Löwdin's method, and our own script averages over energy, so counts and shares are approximate.", "A shell's centre is the mean energy of the middle 80% of its filled states, over all its element's atoms, and its marks are the means around their 10% and 90% points. Its count includes its share of the bonds, so a formally empty shell has one too.", "In our tests against measurement (in arXiv:1505.05245 and arXiv:2007.11150), r²SCAN put the d states of Zn and Cd 1.6 to 3.2 eV too high.", "Energies are from the valence-band top, and states are counted down to −17 eV. A shell may have gaps between its marks, so its centre is a mean and needn't be a level. Weight in a distant band can pull a mark far out, and the centre too.", "The shares of the highest filled and the lowest empty state are means over any states that are degenerate with them. Those within 0.3 eV can differ, since a flatter band nearby can outweigh that state.", "These states are calculated without spin–orbit coupling, which would split Rb 4p.", "The remaining notes are on the crystal's structure and ground state.", "The gap of a halide in r²SCAN+rVV10 is typically 25 to 35% too narrow, by our tests."], "caution": "Some of these results are doubtful; see the notes after them.", "values": {"filled_shells": {"Rb 4p": {"electrons_per_atom": 6.0, "centre_eV": -8.59, "lower_mark_eV": -8.7, "upper_mark_eV": -8.5}, "Zn 3d": {"electrons_per_atom": 10.0, "centre_eV": -4.86, "lower_mark_eV": -5.1, "upper_mark_eV": -3.5}, "Cl 3p": {"electrons_per_atom": 5.7, "centre_eV": -1.23, "lower_mark_eV": -3.6, "upper_mark_eV": -0.3}}, "shares_within_0.3_eV_of_the_valence_band_top_percent": {"Cl 3p": 94, "Zn 3d": 5, "the rest": 1}, "shares_within_0.3_eV_of_the_conduction_band_bottom_percent": {"Cl 3p": 13, "the rest": 87}, "shares_of_the_highest_filled_state_percent": {"Cl 3p": 92, "Zn 3d": 6, "the rest": 1}, "shares_of_the_lowest_empty_state_percent": {"Cl 3p": 10, "the rest": 90}}, "structure": {"cell": {"a": 7.265, "b": 12.688, "c": 5.943}, "sites": [["Rb", "4a", 0, 0.1362, 0], ["Zn", "4a", 0, 0.4282, 0.1207], ["Cl", "4a", 0, 0.3992, 0.5062], ["Cl", "8b", 0.2327, 0.1384, 0.5065]], "relaxed_in": "r²SCAN+rVV10", "starting_structure": "a calculated one from the Open Quantum Materials Database"}, "ground_state": {"method": "r²SCAN+rVV10", "program": "our DFT code", "energy_above_hull_meV_per_atom": 5, "magnetic_order": "none"}, "notes_on_the_results": {"notes": ["The highest energy at which Rb 4p holds most of the states is −8.49 eV, and the next band begins 3.30 eV above that.", "The rest of the states lies in shells that aren't named, such as most elements' outer s, or in no orbital, as between the atoms. At the conduction-band bottom it is so large that the named shells are a poor description. Most metals' empty p shells aren't projected on, so their neighbours' counts and shares take in part of that weight.", "The remaining notes are on the crystal's structure and ground state.", "The crystal's relaxation moved far from the starting structure.", "The crystal's relaxation began in space group P2_1 with 10 atoms in the primitive cell, and ended within 0.03 Å of the higher symmetry of space group Cmc2_1."]}, "run_times": {"this_property": ["Our DFT code, r²SCAN+rVV10 single point with density of states (10 atoms, 80 k-points, 810-point k-mesh for the density of states): 27 s on 16 vCPUs (AMD EPYC)."]}}